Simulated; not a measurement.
{"formula": "NaPb2InCl8", "space_group": "P2/m", "property": "band gap", "method": {"name": "HSE06, without phonons or spin–orbit coupling, but for the values that name the coupling", "program": "dft", "known_error": "In our tests on ten halides of Tl or Pb, HSE06 without spin–orbit coupling missed the measured gap by 0.3 eV on average, either way."}, "notes": ["HSE06's band edges were sought on its k-mesh, at points where the ground state's bands lie at or near their edges, and where its own levels pointed to a narrower gap. So a place that symmetry doesn't fix is usually taken from those bands, and is only rough.", "The change that spin–orbit coupling makes to the gap is from HSE06 made self-consistent with it.", "In our tests on five halides of Tl or Pb, HSE06's gap with the coupling was 0.4 to 1.0 eV narrower than the measured one.", "Coordinates of k are in the reciprocal axes of the conventional cell."], "structure": {"cell": {"a": 6.276, "b": 8.246, "c": 6.565, "beta": 90.41}, "sites": [["Na", "1a", 0, 0, 0], ["Pb", "2l", 0.5, 0.2505, 0.5], ["In", "1b", 0, 0.5, 0], ["Cl", "2m", 0.2545, 0, 0.6574], ["Cl", "2n", 0.2128, 0.5, 0.6747], ["Cl", "4o", 0.2338, 0.2736, 0.1371]], "relaxed_in": "r²SCAN+rVV10", "starting_structure": "a calculated one from the Alexandria database"}, "values": {"band_gap_eV": 3.63, "gap_type": "indirect", "valence_top_at": "zone-boundary point k = (0.5, 0, 0)", "conduction_bottom_at": "near k = (0.33, 0, 0.33)", "least_direct_gap_eV": 3.72, "least_direct_gap_at": "zone-boundary point k = (0.5, 0, 0)", "band_gap_with_spin_orbit_eV": 3.46, "gap_type_with_spin_orbit": "indirect, but nearly direct", "least_direct_gap_with_spin_orbit_eV": 3.48}, "ground_state": {"method": "r²SCAN+rVV10", "program": "dft", "energy_above_hull_meV_per_atom": 55, "band_gap_eV": 3.02, "band_gap_with_spin_orbit_eV": 2.88, "magnetic_order": "none"}, "run_times": {"this_property": ["HSE06 single point with band energies, 2 runs (12 atoms): 12 s (12 k-points, bands at 3 k-points) and 18 s (16 k-points, bands at 7 k-points) on 16 vCPUs (Intel Xeon).", "HSE06+SOC single point with band energies (12 atoms, 12 k-points, bands at 3 k-points): 62 s on 16 vCPUs (Intel Xeon).", "Together these used 25 vCPU-minutes."]}}